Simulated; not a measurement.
{"defect": "a dangling bond on Ga, backed by two As and one O", "passivant": "S", "place": "0.4 Å into the In₀.₅Ga₀.₅As from interface 1, the upper cation-terminated (001) face of In₀.₅Ga₀.₅As under Al₂O₃", "stack": "Al₂O₃ on cation-terminated In₀.₅Ga₀.₅As(001)", "series": ["one dangling bond's passivants (at H114, a dangling bond on Ga, backed by two As and one O) in a stack of Al₂O₃ on cation-terminated In₀.₅Ga₀.₅As(001), by the passivant"], "model": "The clean cell has 262 atoms and is 11.8 × 11.7 Å in the plane. It repeats 19 Å of In₀.₅Ga₀.₅As and 13 Å of amorphous Al₂O₃, with no vacuum. The cell is a periodic stack of 19 Å of In₀.₅Ga₀.₅As(001), at its own r²SCAN lattice in the plane, and 13 Å of amorphous Al₂O₃, of about 3.2 g/cm³. The alloy is ordered, with In and Ga in alternate planes that are normal to the interface. The channel's two faces have 19 In–O, 14 Ga–O and 2 Ga–H bonds. The film has just enough oxygen to close every shell. The learned potentials NEP89 and PET-MAD melted the film and cooled it over about 140 ps, with restraints that kept the faces' chosen bonds, the layers and a small dipole, and kept it from crystallising. It was chosen from several such quenches for a clean gap and a weak field in the channel, in r²SCAN. r²SCAN made and undid 12 defects in it, to let it settle, and relaxed its atoms and its period. A real interface has many local structures, and this is only one model. The disorder of so small a cell leaves a built-in field of about 0.5 V/nm in the film, in HSE06, which shifts its levels with depth.", "method": "Plane-wave PAW DFT in our DFT code, with waves that fade out about a cutoff of 510 eV and end at 561, the one k-point (¼, ¼, ¼) and 0.01 eV of Gaussian smearing. The meta-GGA r²SCAN and the screened hybrid HSE06 each relaxed all the atoms, at a fixed lattice. The learned potential PET-MAD, which knows no charge, relaxed 10 starts of the bare defect and 42 with the passivant, and proposed their forms. Rough neutral single points, and then the relaxed states' orbitals, suggested which charges could be stable with the Fermi level between about -1.6 and 2.5 eV on HSE06's scale below. No charge past ±4 was tried, nor past ±2 in a cell that differs from the clean one only by an O atom or an added H. r²SCAN relaxed the likeliest forms, and any that were built by rule, with the charge +1, 0 or −1 when bare and +1, 0 or −1 with the passivant. In each charge that the passivated one held, it also relaxed any new form among the lowest two that another learned potential found from those forms and 32 or more distortions. For the passivated defect that search had two rounds, whose starts and forms are counted together, repeats included. The second had more and other distortions, and handed up to twice as many forms to r²SCAN. HSE06 relaxed the lowest of them, and further starts. Each charge's lowest state was then solved again with a free spin and a search for lower electronic states. A charge counts only if it stays at the defect, and its periodic images are removed by this study's own solution of Komsa and Pasquarello's model for layered dielectrics. The single points are only of the charges that HSE06 holds. So small a cell can't show a shallow level. A layer's band edges are calculated apart, in the same functional on a k-mesh, and lined up by the potential at its inner atoms. They are the bulk material's, and lack a thin layer's confinement, though a monolayer's are those of the lone sheet. A crystal's have r²SCAN's shift from spin–orbit coupling, which nothing else has, and a glass's lie in the tails of its bands. No energy has vibrations or temperature.", "known_errors": "Against 10 measured activation energies of H₂'s reaction with dangling bonds and of the H's loss, with zero-point terms, HSE06 was 0.35 eV off on average (16% of their size). That missed our marks, but beat predicting no change between like cases. The others' mean misses were: HISS 0.36 eV (17%), r²SCAN 0.39 eV (18%). At the Si and Ge of a channel, its barriers counted from H₂ in the gas were on average 0.33 eV too low (21%), and its energies to free an H atom 0.48 eV too high (18%). Some of the measured barriers count from H₂ dissolved in the oxide, which could move that first error by 0.1 eV (6%) either way. Those are all in Si, SiGe, SiC or SiO₂, and no other material's, passivant's or step's energy was checked. r²SCAN's anharmonic X–H stretches were on average 2.6% from 12 measured ones, some of them on free surfaces. That failed our check, as it did no better between like cases than predicting no change. Against 10 measured levels of dangling bonds at Si and SiC under SiO₂, HSE06 was 0.58 eV off on average (28% of the gap). That failed our check, as it did no better between like cases than predicting no change. On Si its +1/0 levels were on average 0.31 eV too low (28%), and its 0/−1 levels 0.13 eV too high (12%). On SiC those of a C adatom over a second-layer C, which may not be the measured centre, were 2.01 eV too high (62%). Against 46 measured levels of main-group defects in bulk crystals, placed in the middle of such stacks' channels, HSE06 gave a value for 43, and was 0.13 eV off on average (7% of the gap). That missed our marks, but beat predicting no change between like cases. Against 24 measured levels of transition metals placed likewise, HSE06 was 0.18 eV off on average (13% of the gap). That passed our check. Against 9 measured levels in insulators, which are less surely assigned, HSE06 gave a value for 7, and was 0.54 eV off on average (8% of the insulator's calculated gap), mostly too low. That missed our marks, but beat predicting no change between like cases. Against 36 measured valence offsets at insulators, HSE06 was 0.73 eV off on average (36% of their size), mostly too low. That missed our marks, but beat predicting no change between like cases. HSE06's isotropic hyperfine couplings were a median of 22% from 9 measured ones. That missed our marks, but beat predicting no change between like cases. This stack's HSE06 barrier for holes from In₀.₅Ga₀.₅As into amorphous Al₂O₃, as a mean over its interfaces, is 0.50 eV (19%) under one laboratory's measurement. This stack's HSE06 barrier for electrons from the valence edge of In₀.₅Ga₀.₅As into amorphous Al₂O₃, as a mean over its interfaces, is 0.08 eV (2%) under the median of 2 laboratories' measurements. A 4×4 k-mesh moved r²SCAN's formation energies of seven defects by up to 0.03 eV (about 1%) in a stack on Si that is 12 Å wide, and a Si vacancy's by 0.18 eV (about 5%) in one of 11 Å. The search for forms had one round unless the method says two, and it can miss a lower one, above all in a glass. After one round, a harder search put some charge over 0.1 eV lower in r²SCAN in 18 of 70 random defects, by 0.55 eV on average (19% of those formation energies) and up to 1.3. After two, a third round did so in 8 of 50 others, by 0.47 eV on average (23% of those formation energies) and up to 1.0. A state with fewer than two unpaired electrons had our DFT code's light search for lower electronic states, and its standard one lowered none of 180 such states. In 139 defects, VASP's r²SCAN levels on the same structures differed by 0.02 eV on average (0.8% of the first layer's HSE06 gap). In 73 cases drawn at random, a wider search from another seed found a passivated form over 0.1 eV lower in r²SCAN for 21, by up to 3.44 eV (74% of its binding energy). In 69 cases, VASP's r²SCAN binding energy on the same structures differed by 0.03 eV on average (0.5%).", "notes": ["The stack was built round an H atom at this site, so a larger passivant may have less room than one that was there as the insulator grew.", "In each charge the search preferred forms in which the passivant stays as a cap on that atom. One with other bonds can be lower.", "In HSE06 the passivant isn't only a cap, as it also bonds to other atoms: in charge +1, As93; in charge 0, In99; in charge −1, In99 and In103. Such a charge's energies aren't those of one bond.", "At a level outside the gap of In₀.₅Ga₀.₅As, one of the two charges would in time give its carrier to those bands. It stays at the defect here, since this thin cell's gap is wider or its own atoms hold it."], "conventions": "Edges, levels and orbitals count from each functional's own valence edge of In₀.₅Ga₀.₅As, where that layer comes nearest to the bare defect. A built-in field makes that edge vary with depth, which moves any energy that changes the charge. A binding energy is what it takes to remove the passivant, and a reaction energy is negative where passivation gives energy off. A solid element has its r²SCAN structure, a dense k-mesh, and no spin unless it's Cr, Mn, Fe, Co or Ni. An energy at an edge or at mid-gap has the Fermi level there in In₀.₅Ga₀.₅As, and each defect in its lowest held charge. Atoms keep their numbers in the clean stack, added ones follow those, and z runs across the layers. Each near atom is at its periodic image nearest the defect, so a bond may cross the cell's edge. An IAO charge is an atom's charge in our DFT code's intrinsic atomic orbitals.", "band_edges_eV": {"HSE06": {"In₀.₅Ga₀.₅As": {"valence": 0.0, "conduction": 0.52}, "amorphous Al₂O₃": {"valence": -2.36, "conduction": 3.07}}, "HISS": {"In₀.₅Ga₀.₅As": {"valence": 0.0, "conduction": 0.84}, "amorphous Al₂O₃": {"valence": -2.87, "conduction": 3.64}}, "TASK": {"In₀.₅Ga₀.₅As": {"valence": 0.0, "conduction": 0.83}, "amorphous Al₂O₃": {"valence": -1.9, "conduction": 4.22}}, "r²SCAN": {"In₀.₅Ga₀.₅As": {"valence": 0.0, "conduction": 0.19}, "amorphous Al₂O₃": {"valence": -1.74, "conduction": 2.63}}, "G₀W₀ from HSE06, in the bulk crystal, on HSE06's scale, with no like correction to the defect's levels": {"known_error": "G₀W₀'s edges aren't shown to be better than the hybrids'. It has no vertex terms or vibrations, its gap of Si is 1.41 eV, or 26% over the 1.12 measured at room temperature, and a start from r²SCAN made seven crystals' gaps 6 to 15% narrower.", "In₀.₅Ga₀.₅As": {"valence": -0.53, "conduction": 0.14}}}, "binding_energy_eV": {"against a free S atom": {"with both in charge +1": {"HSE06": 3.39, "HISS": 3.35, "r²SCAN": 3.6}, "with both in charge 0": {"HSE06": 3.35, "HISS": 3.21, "r²SCAN": 3.64}, "with both in charge −1": {"HSE06": 4.44, "HISS": 4.43, "r²SCAN": 4.69}, "at the valence edge": {"HSE06": 3.39, "HISS": 3.35, "r²SCAN": 3.6}, "at mid-gap": {"HSE06": 3.39, "HISS": 3.35, "r²SCAN": 3.6}, "at the conduction edge": {"HSE06": 3.69, "HISS": 3.92, "r²SCAN": 3.78}}}, "reaction_energy_at_mid-gap_eV": {"exchanging atoms with orthorhombic S₈": {"HSE06": -0.55, "HISS": -0.66, "r²SCAN": -0.65}, "from H₂S, giving off H₂": {"HSE06": -0.12, "HISS": -0.16, "r²SCAN": -0.37}}, "effect on the gap of In₀.₅Ga₀.₅As": {"bare, it has the charge +1 across the gap, as a fixed charge or an ionised donor; with the passivant, it has a deep level in the gap": ["HSE06", "HISS", "r²SCAN"], "bare, it has a deep level in the gap; with the passivant, it has a deep level in the gap": ["TASK"]}, "lowest_held_charges_as_the_Fermi_level_rises_through_that_gap": {"bare": {"HSE06": ["+1"], "HISS": ["+1"], "TASK": ["+1", "0"], "r²SCAN": ["+1"]}, "passivated": {"HSE06": ["+1", "−1"], "HISS": ["+1", "−1"], "TASK": ["+1", "−1"], "r²SCAN": ["+1", "−1"]}}, "charge_transition_levels_eV": {"bare": {"+1/0": {"HSE06": 0.85, "HISS": 1.01, "TASK": 0.64, "r²SCAN": 0.56}, "0/−1": {"HSE06": 0.95, "HISS": 1.18, "TASK": 0.98, "r²SCAN": 0.73}}, "passivated": {"+1/0, which are never the lowest together in HSE06": {"HSE06": 0.89, "HISS": 1.14, "TASK": 0.59, "r²SCAN": 0.52}, "+1/−1": {"HSE06": 0.37, "HISS": 0.55, "TASK": 0.09, "r²SCAN": 0.1}, "0/−1, which are never the lowest together in HSE06": {"HSE06": -0.15, "HISS": -0.04, "TASK": -0.42, "r²SCAN": -0.32}}}, "agreement_of_the_functionals": {"spread_of_the_binding_energy_at_mid-gap": "0.25 eV, or 7% of HSE06's binding energy", "all_give_the_reaction_with_the_elements_one_sign": true}, "bare_at_mid-gap_in_HSE06": [{"charge": "+1", "net_spin_moment_mu_B": 0, "atoms": [{"atom": "Ga102", "bonds_angstrom": {"O108": 1.83, "As94": 2.405, "As93": 2.49}, "bond_angles_degrees": [114.0, 115.5, 127.2], "iao_charge": 0.63, "iao_charge_in_the_clean_stack": 0.43}], "largest_move_of_a_host_atom_angstrom": {"within 5 Å": 0.49, "beyond": 0.04}, "included_correction_for_periodic_images_eV": 0.05}], "passivated_in_HSE06": [{"charge": "+1", "net_spin_moment_mu_B": 0, "atoms": [{"atom": "S263", "bonds_angstrom": {"Ga102": 2.233, "As93": 2.255}, "bond_angles_degrees": [98.9], "iao_charge": -0.28}, {"atom": "Ga102", "bonds_angstrom": {"O108": 1.83, "S263": 2.233, "As94": 2.35}, "bond_angles_degrees": [112.0, 122.3, 125.1], "iao_charge": 0.62, "iao_charge_in_the_clean_stack": 0.43}, {"atom": "As93", "bonds_angstrom": {"S263": 2.255, "Ga88": 2.487, "In103": 2.595, "In85": 2.745}, "bond_angles_degrees": [92.4, 101.9, 105.8, 113.2, 115.1, 125.4], "iao_charge": 0.05, "iao_charge_in_the_clean_stack": -0.21}, {"atom": "As94", "bonds_angstrom": {"Ga102": 2.35, "Ga86": 2.471, "In81": 2.659}, "bond_angles_degrees": [95.5, 102.6, 107.2], "iao_charge": -0.25, "iao_charge_in_the_clean_stack": -0.22}, {"atom": "In97", "bonds_angstrom": {"O109": 2.042, "O107": 2.113, "O112": 2.309, "As91": 2.599}, "bond_angles_degrees": [78.7, 97.5, 103.1, 115.8, 116.7, 142.1], "iao_charge": 1.0, "iao_charge_in_the_clean_stack": 0.81}, {"atom": "In99", "bonds_angstrom": {"O105": 2.129, "O111": 2.161, "As89": 2.554, "As96": 2.8}, "bond_angles_degrees": [83.8, 98.2, 111.7, 111.9, 112.6, 137.7], "iao_charge": 0.85, "iao_charge_in_the_clean_stack": 0.95}, {"atom": "O184", "bonds_angstrom": {"Al202": 1.723, "Al143": 1.816, "Al207": 1.85}, "bond_angles_degrees": [88.2, 130.2, 132.4], "iao_charge": -0.91, "iao_charge_in_the_clean_stack": -0.9}, {"atom": "O112", "bonds_angstrom": {"Al180": 1.794, "Ga100": 1.915, "In97": 2.309}, "bond_angles_degrees": [102.9, 115.5, 134.8], "iao_charge": -0.83, "iao_charge_in_the_clean_stack": -0.86}], "new_bonds_angstrom": {"As93–S263": 2.25, "In97–O112": 2.31, "Ga102–S263": 2.23, "Al143–O184": 1.82}, "broken_bonds_angstrom": {"As93–Ga102": 3.41, "As94–In97": 3.29, "In99–O184": 2.98, "O112–Al143": 2.67}, "largest_move_of_a_host_atom_angstrom": {"within 5 Å": 0.99, "beyond": 0.73}, "included_correction_for_periodic_images_eV": 0.05, "near_atoms_angstrom": {"S263": [-0.41, 0.79, -0.12], "Ga102": [-0.33, -1.42, -0.39], "O108": [-1.48, -2.3, 0.74], "As93": [-1.78, 1.3, -1.83], "As94": [1.27, -2.46, -1.75], "O182": [-0.73, -0.46, 3.22], "O231": [2.14, -1.03, 2.54], "Al241": [-1.31, -2.12, 2.56], "O111": [3.2, 1.13, 1.46], "Al147": [0.98, -0.26, 3.68], "In99": [3.04, 2.39, -0.29], "In81": [2.49, -0.55, -3.13], "O256": [0.28, -3.04, 2.89], "Ga88": [-0.29, 2.64, -3.3], "O115": [-3.26, 2.29, 1.55], "As96": [1.06, 3.88, -1.59], "In103": [-3.1, 3.03, -0.41], "O107": [4.19, -1.5, 0.4], "O155": [1.63, 1.39, 3.94], "In85": [-3.34, -0.49, -3.21], "In101": [-3.29, -3.3, 0.06], "Al202": [3.01, 1.98, 2.99], "O109": [2.4, -3.6, 1.86], "Ga86": [-0.35, -3.36, -3.39], "As89": [4.35, 0.93, -1.92], "O184": [2.55, 3.54, 2.42], "In97": [3.65, -3.54, 0.25], "O105": [3.96, 4.29, -0.01], "Al207": [1.56, 4.87, 3.24], "Al143": [3.47, 4.84, 1.55], "As91": [4.07, -4.66, -2.06], "Al180": [-5.31, -4.52, 1.93], "O112": [5.28, -5.09, 0.79], "Ga100": [5.26, 5.47, -0.72]}}, {"charge": "0", "net_spin_moment_mu_B": 1, "atoms": [{"atom": "S263", "bonds_angstrom": {"Ga102": 2.25, "In99": 2.77}, "bond_angles_degrees": [123.3], "iao_charge": -0.31}, {"atom": "Ga102", "bonds_angstrom": {"O108": 1.878, "S263": 2.25, "As94": 2.39}, "bond_angles_degrees": [113.0, 119.9, 121.2], "iao_charge": 0.54, "iao_charge_in_the_clean_stack": 0.43}, {"atom": "As93", "bonds_angstrom": {"Ga88": 2.497, "In103": 2.588, "In85": 2.707}, "bond_angles_degrees": [97.8, 109.3, 110.7], "iao_charge": -0.12, "iao_charge_in_the_clean_stack": -0.21}, {"atom": "As94", "bonds_angstrom": {"Ga102": 2.39, "Ga86": 2.452, "In81": 2.638}, "bond_angles_degrees": [101.1, 102.4, 104.5], "iao_charge": -0.26, "iao_charge_in_the_clean_stack": -0.22}, {"atom": "In97", "bonds_angstrom": {"O109": 2.048, "O107": 2.115, "O112": 2.317, "As91": 2.594}, "bond_angles_degrees": [77.5, 97.1, 103.3, 116.0, 117.4, 141.6], "iao_charge": 0.99, "iao_charge_in_the_clean_stack": 0.81}, {"atom": "In99", "bonds_angstrom": {"O111": 2.194, "O105": 2.301, "As89": 2.586, "S263": 2.77, "As96": 2.777}, "iao_charge": 0.77, "iao_charge_in_the_clean_stack": 0.95}, {"atom": "O184", "bonds_angstrom": {"Al202": 1.724, "Al143": 1.805, "Al207": 1.847}, "bond_angles_degrees": [88.5, 129.7, 132.3], "iao_charge": -0.91, "iao_charge_in_the_clean_stack": -0.9}, {"atom": "O112", "bonds_angstrom": {"Al180": 1.79, "Ga100": 1.925, "In97": 2.317}, "bond_angles_degrees": [104.1, 114.8, 136.0], "iao_charge": -0.84, "iao_charge_in_the_clean_stack": -0.86}], "new_bonds_angstrom": {"In97–O112": 2.32, "In99–S263": 2.77, "Ga102–S263": 2.25, "Al143–O184": 1.81}, "broken_bonds_angstrom": {"As94–In97": 3.38, "In99–O184": 2.99, "O112–Al143": 2.76}, "largest_move_of_a_host_atom_angstrom": {"within 5 Å": 1.02, "beyond": 0.82}, "hirshfeld_spins": {"S263": 0.39, "As93": 0.27, "In85": 0.1}, "hyperfine_couplings_MHz": [{"atom": "As93", "isotope": "As-75", "isotropic": 450.3, "principal_values": [355.9, 368.6, 626.6]}, {"atom": "In85", "isotope": "In-115", "isotropic": 330.6, "principal_values": [283.7, 288.2, 419.8]}, {"atom": "S263", "isotope": "S-33", "isotropic": 46.0, "principal_values": [3.4, 3.6, 130.8]}, {"atom": "In99", "isotope": "In-115", "isotropic": 119.2, "principal_values": [115.5, 117.0, 125.1]}], "localised_orbitals": [{"eV": 0.76, "spin": "down", "filling": 0.0, "share_on_the_near_atoms": 0.66, "largest_shares": {"S263": 0.32, "As93": 0.22, "In85": 0.11}}], "included_correction_for_periodic_images_eV": 0.0}, {"charge": "−1", "net_spin_moment_mu_B": 0, "atoms": [{"atom": "S263", "bonds_angstrom": {"Ga102": 2.333, "In103": 2.52, "In99": 2.866}, "bond_angles_degrees": [88.7, 112.3, 123.1], "iao_charge": -0.37}, {"atom": "Ga102", "bonds_angstrom": {"O108": 1.931, "S263": 2.333, "As94": 2.447, "As93": 2.535}, "bond_angles_degrees": [90.0, 104.2, 109.5, 115.1, 118.4, 119.9], "iao_charge": 0.47, "iao_charge_in_the_clean_stack": 0.43}, {"atom": "As92", "bonds_angstrom": {"Ga100": 2.402, "Ga84": 2.465, "In87": 2.594}, "bond_angles_degrees": [93.3, 98.3, 101.5], "iao_charge": -0.19, "iao_charge_in_the_clean_stack": -0.18}, {"atom": "In103", "bonds_angstrom": {"O106": 2.056, "O115": 2.08, "S263": 2.52, "As93": 2.559}, "bond_angles_degrees": [85.4, 94.3, 105.1, 119.5, 122.9, 129.6], "iao_charge": 0.84, "iao_charge_in_the_clean_stack": 0.8}], "new_bonds_angstrom": {"In99–S263": 2.87, "Ga102–S263": 2.33, "In103–S263": 2.52}, "broken_bonds_angstrom": {"As92–In103": 3.73}, "largest_move_of_a_host_atom_angstrom": {"within 5 Å": 1.37, "beyond": 0.31}, "included_correction_for_periodic_images_eV": 0.05}], "higher_forms_with_the_passivant": {"charge +1": {"HSE06": [{"eV_higher": 0.05, "net_spin_moment_mu_B": 0, "new_bonds_angstrom": {"As93–S263": 2.26, "Ga102–S263": 2.21}, "broken_bonds_angstrom": {"As93–Ga102": 3.36}}], "r²SCAN": [{"eV_higher": 0.06, "net_spin_moment_mu_B": 0, "new_bonds_angstrom": {"As93–S263": 2.28, "Ga102–S263": 2.22}, "broken_bonds_angstrom": {"As93–Ga102": 3.36}}, {"eV_higher": 0.61, "net_spin_moment_mu_B": 0, "new_bonds_angstrom": {"As94–S263": 2.31, "In97–O112": 2.33, "Ga102–S263": 2.18, "Al143–O184": 1.82}, "broken_bonds_angstrom": {"As94–In97": 3.09, "As94–Ga102": 3.36, "In99–O184": 3.03, "O112–Al143": 2.64}}, {"eV_higher": 1.0, "net_spin_moment_mu_B": 0, "new_bonds_angstrom": {"Ga102–S263": 2.29, "O182–S263": 1.76}, "broken_bonds_angstrom": {"Al130–O182": 2.88}}]}, "charge 0": {"HSE06": [{"eV_higher": 0.37, "net_spin_moment_mu_B": 1, "new_bonds_angstrom": {"As93–S263": 2.27, "In97–O112": 2.27, "Ga102–S263": 2.24, "Al143–O184": 1.81}, "broken_bonds_angstrom": {"As93–Ga102": 3.42, "As94–In97": 3.36, "In99–O184": 3.01, "O112–Al143": 2.78}}]}, "charge −1": {"HSE06": [{"eV_higher": 0.11, "net_spin_moment_mu_B": 0, "new_bonds_angstrom": {"In99–S263": 2.57, "Ga102–S263": 2.25, "Al143–O184": 1.82}, "broken_bonds_angstrom": {"In99–O184": 2.93, "O112–Al143": 2.79}}], "r²SCAN": [{"eV_higher": 0.17, "net_spin_moment_mu_B": 0, "new_bonds_angstrom": {"In99–S263": 2.62, "Ga102–S263": 2.25, "Al143–O184": 2.02}, "broken_bonds_angstrom": {"In99–O184": 2.66}}]}}, "run_times": ["r²SCAN relaxation in our DFT code, 6 runs (261 to 262 atoms): 158 to 300 s each on 16 vCPUs (AMD EPYC).", "search of the defect's forms with the learned potential PET-MAD, 3 runs (261 to 262 atoms): 182 to 314 s each on 16 vCPUs (AMD EPYC).", "r²SCAN single point with a search for lower states in our DFT code, 4 runs (261 to 262 atoms): 114 to 268 s each on 32 vCPUs (AMD EPYC).", "r²SCAN rough single points on the proposed forms in our DFT code, 5 runs (261 to 262 atoms): 53 to 291 s each on 16 vCPUs (AMD EPYC, AMD EPYC 9755).", "HSE06 relaxation in our DFT code, 4 runs (261 to 262 atoms): 266 to 471 s each on 32 vCPUs (AMD EPYC).", "HSE06 single point with a search for lower states in our DFT code, 4 runs (261 to 262 atoms): 55 to 105 s each on one H200.", "HSE06 relaxation in our DFT code (261 atoms): 43 s on one H200.", "HISS single point with a search for lower states in our DFT code, 3 runs (261 atoms): 72 to 185 s each on one H200.", "HISS single point with a search for lower states in our DFT code, 4 runs (262 atoms): 72 to 74 s each on one H100.", "TASK single point with a search for lower states in our DFT code, 4 runs (261 to 262 atoms): 114 to 194 s each on 32 vCPUs (AMD EPYC).", "r²SCAN relaxation in our DFT code, 16 runs (262 atoms): 14 to 36 s each on one H100.", "relaxations with a learned potential, and not DFT, 6 runs (262 atoms): 6 to 16 s each on one shared H100.", "r²SCAN single point with a search for lower states in our DFT code, 3 runs (262 atoms): 15 to 18 s each on one H100.", "HSE06 relaxation in our DFT code, 6 runs (262 atoms): 22 to 53 s each on one H100.", "HSE06 single point with a search for lower states in our DFT code, 3 runs (262 atoms): 56 to 61 s each on one H100.", "TASK single point with a search for lower states in our DFT code, 3 runs (262 atoms): 16 to 19 s each on one H100."]}